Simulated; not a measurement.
{"formula": "Y5Zn2Te", "space_group": "I4/mcm", "property": "relaxed structure and formation energy", "method": {"name": "r²SCAN", "program": "dft", "known_error": "On alloys and other crystals with few anions or none in our tests, it missed measured formation enthalpies by 0.05 eV per atom and volumes by 1.5% on average. Its competing phases and elements may have used any of our builds. Put on one zero, their energies agreed within 0.13 meV per atom in nine of ten, but about one magnetic run in fifty ended in another state."}, "notes": ["A learned potential took the relaxation's first steps, and DFT finished it. No distortion of lower symmetry was looked for, except any that an order of spins or orbitals brings, so the crystal may be unstable against one.", "The values with spin–orbit coupling rest on a further run, with no atom moved and the spins started along c. All the others leave it out.", "The hull is built from a list of measured and predicted phases of these elements, in the same method. Most of those were relaxed by a learned potential and then loosely by DFT, which in a few left the potential's cell as it was.", "In our tests the cohesive energies of 22 transition metals missed by 0.4 eV per atom on average, and a compound carries its elements' errors in proportion.", "The states at the Fermi level are averaged over about 0.1 eV.", "A label such as Y1 counts that element's sites, in the structure's order.", "The formation energy is relative to hcp Y (ferromagnetic in r²SCAN, unlike the real metal; the moments lower that metal by about 40 meV per Y atom), hcp Zn and trigonal Te.", "Our list of phases has no other structure of this formula, so none was compared."], "caution": "Some of these results are doubtful; see the notes after them.", "values": {"formation_energy_eV_per_atom": -0.584, "energy_above_hull_meV_per_atom": 21, "cohesive_energy_eV_per_atom": 3.81, "band_gap_eV": 0.0, "states_at_fermi_level_per_eV_per_atom": 0.64, "unenhanced_sommerfeld_coefficient_mJ_per_K2_per_mol_of_atoms": 1.51, "density_g_per_cm3": 5.53, "volume_Å3_per_atom": 26.37, "magnetic_order": "ferromagnetic", "kind_of_order_is_decided_in_this_method": false, "net_moment_μB_per_formula_unit": 1.29, "formation_energy_with_spin_orbit_eV_per_atom": -0.581, "band_gap_with_spin_orbit_eV": 0.0, "states_at_fermi_level_with_spin_orbit_per_eV_per_atom": 0.64, "dimensions_of_bonding": 3, "is_polar": false, "nearest_neighbours_Å": {"Y–Zn": 2.97, "Y–Te": 3.16}, "neighbours": {"Y1": "4 Zn at 3.15 Å, 2 Te at 3.16 Å and 8 Y at 3.57 Å", "Y2": "3 Zn (1 at 2.97 and 2 at 3.00 Å), 2 Te at 3.38 Å and 7 Y at 3.53 to 3.73 Å", "Zn": "8 Y (2 at 2.97, 4 at 3.00 and 2 at 3.15 Å) and 1 Zn at 3.26 Å", "Te": "10 Y (2 at 3.16 and 8 at 3.38 Å)"}, "lowest_mixture_of_other_formulas": [{"formula": "Y2Zn", "space_group": "Pnma", "share_of_atoms": 0.589, "formation_energy_eV_per_atom": -0.273, "structure_is_from": "OQMD"}, {"formula": "Y6ZnTe5", "space_group": "C2/m", "share_of_atoms": 0.214, "formation_energy_eV_per_atom": -1.398, "structure_is_from": "Alexandria"}, {"formula": "Y7Zn2Te2", "space_group": "Imm2", "share_of_atoms": 0.196, "formation_energy_eV_per_atom": -0.731, "structure_is_from": "Alexandria"}], "energy_above_that_mixture_meV_per_atom": 21}, "structure": {"cell": {"a": 8.165, "c": 12.657}, "sites": [["Y", "4c", 0, 0, 0], ["Y", "16l", 0.154, 0.654, 0.1414], ["Zn", "8h", 0.359, 0.859, 0], ["Te", "4a", 0, 0, 0.25]], "relaxed_in": "r²SCAN", "before_relaxation": {"source": "a calculated one from the Alexandria database", "space_group": "I4/mcm", "cell": {"a": 8.178, "c": 12.663}, "sites": [["Y", "4c", 0, 0, 0], ["Y", "16l", 0.1534, 0.6534, 0.1428], ["Zn", "8h", 0.3586, 0.8586, 0], ["Te", "4a", 0, 0, 0.25]]}}, "notes_on_the_results": {"notes": ["The relaxed crystal is itself among the listed phases, one from Alexandria.", "The magnetic order is undecided, since the lowest states are too close to rank with confidence. DFT often gives a metal weak moments that the real one lacks, so this one's may not be real."]}, "run_times": {"relaxation_and_ground_state": ["The learned potential PET-MAD, first guess at the structure, which DFT may not use (16 atoms): 15 s on 4 vCPUs (AMD EPYC).", "r²SCAN single point, 2 runs (16 atoms): 16 s (5×5×5 k-mesh, light settings) and 26 s (3×3×3 k-mesh, spin-polarised) on 4 vCPUs (AMD EPYC).", "r²SCAN single point, 12 runs (spin-polarised): from 12 s (16 atoms, 128 k-points, light settings) to 1.8 min (64 atoms, 50 k-points) on 16 vCPUs (AMD EPYC), summing to 8.7 min.", "r²SCAN relaxation, 2 runs (spin-polarised): 31 s (16 atoms, 5×5×5 k-mesh, 5 steps) and 38 s (32 atoms, 75 k-points, 3 steps) on 16 vCPUs (AMD EPYC).", "r²SCAN single point with band energies (16 atoms, 200 k-points, bands at 59 k-points, spin-polarised): 35 s on 16 vCPUs (AMD EPYC).", "r²SCAN single point with density of states (16 atoms, 75 k-points, 600-point k-mesh for the density of states, spin-polarised): 24 s on 16 vCPUs (AMD EPYC).", "r²SCAN+SOC single point with density of states (16 atoms, 75 k-points, 600-point k-mesh for the density of states): 79 s on 16 vCPUs (AMD EPYC).", "Together these used 3.3 vCPU-hours."]}}